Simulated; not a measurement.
{"formula": "Ca2Au2InAl3", "space_group": "Cm", "property": "surface energy and work function", "of": {"face": "(0 0 1)", "terminations": ["In, with Al at 0.76 Å beneath it as cut", "Ca, with Au at 0.10 Å beneath it as cut"]}, "method": {"name": "r²SCAN on a slab", "program": "dft", "known_error": "In our r²SCAN tests, work functions were 0.2 eV too low on average and up to 0.7 (37 faces of 16 crystals), and five elements' mean surface energies within 21% of measurement; compounds' are untested."}, "notes": ["The surface stress is rough: in our test on one face of a metal, it went from 0.8 to 1.9 N/m with the mesh and the thickness.", "The slab's two sides differ, so its energy and stress are their means, and any pair of numbers is in the order of the terminations.", "The slab is bare and stoichiometric. A learned potential (PET-OMat) chose its cut and starting positions, from which r²SCAN relaxed it, with its middle held. A reconstruction may have been missed, and no other thickness was tried.", "The values leave out spin–orbit coupling."], "values": {"mean_surface_energy_J_per_m2": 1.09, "work_function_eV": [4.13, 2.76], "mean_tensile_surface_stress_averaged_over_directions_N_per_m": 0.6, "outer_atoms_move_out_from_slab_middle_A": [{"In": 0.05}, {"Ca": 0.02}]}, "structure": {"cell": {"a": 10.521, "b": 4.41, "c": 7.193, "beta": 90.42}, "sites": [["Ca", "2a", 0, 0, 0], ["Ca", "2a", 0.1455, 0, 0.515], ["Au", "2a", 0.2794, 0, 0.004], ["Au", "2a", 0.8548, 0, 0.5289], ["In", "2a", 0.4459, 0, 0.3125], ["Al", "2a", 0.4298, 0, 0.709], ["Al", "2a", 0.71, 0, 0.8217], ["Al", "2a", 0.7238, 0, 0.2065]], "relaxed_in": "r²SCAN", "starting_structure": "a calculated one from the Open Quantum Materials Database", "slab": {"atoms": 16, "thickness_A": 14.4, "surface_cell": {"a": 4.41, "b": 5.7, "gamma": 112.7}}}, "ground_state": {"method": "r²SCAN", "program": "dft", "energy_above_hull_meV_per_atom": 33, "magnetic_order": "none"}, "notes_on_the_results": {"notes": ["The cut breaks 12.9 Ca–In (3.37 to 3.49 Å), 8.6 Au–In (2.87 Å), 8.6 Ca–Al (3.24 Å), 4.3 Au–Al (2.69 Å) and 4.3 In–Al (2.86 Å) bonds per nm², for the two new faces together.", "Another cut of this face gives 1.11 J/m², as the mean of its two sides."]}, "run_times": {"this_property": ["The learned potential PET-OMat, first guess at the structure, which DFT may not use (8 atoms): 8 s on 4 vCPUs (AMD EPYC).", "The learned potential PET-OMat, screening and relaxations of candidate slabs, 3 runs (at most 112 atoms): from 23 s (1 face) to 3.1 min (14 faces) on 16 vCPUs, summing to 4.0 min.", "r²SCAN relaxation in a fixed cell, 4 runs (cell with vacuum): from 27 s (16 atoms, 81 k-points, 5 steps) to 1.9 min (40 atoms, 24 k-points, 5 steps) on 16 vCPUs, summing to 3.8 min.", "r²SCAN single point, 8 runs: from 16 s (8 atoms, 1,440 k-points) to 2.8 min (40 atoms, 48 k-points, cell with vacuum) on 16 vCPUs, summing to 7.0 min.", "Together these used 3.9 vCPU-hours.", "These runs were for 4 cuts of its faces together."]}}